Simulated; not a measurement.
{"material": "amorphous Sb₃₀Se₄₁S₂₉", "nominal_atomic_percent": {"S": 29.0, "Sb": 30.0, "Se": 41.0}, "how_its_cells_were_made": "A learned potential (a NEP) cooled 6 melts of about 100 atoms (starting temperature 1200 K) at 0.7 K/ps, under 0.3 GPa, and another, PET-MAD, annealed them. VASP, in r²SCAN+rVV10 without spin, then relaxed each glass's atoms and volume at 0 K. The melts were cooled under a load, which was chosen to bring six trial glasses near their measured densities. So fast a quench leaves more disorder than a real glass has, and the composition may really crystallise or unmix.", "cell": "Number 2 of 6. One cell's values scatter about the glass's.", "atoms_in_the_cell": {"S": 29, "Sb": 30, "Se": 41}, "structure": {"method": "A learned potential's quench, last relaxed in r²SCAN+rVV10 by our DFT code.", "cubic_cell_side_angstrom": 14.237, "positions_angstrom": {"S": [[1.14, 2.49, 2.88], [9.33, 13.41, 1.14], [11.32, 13.67, 12.19], [5.5, 10.81, 10.09], [3.4, 8.0, 5.62], [1.09, 1.17, 6.02], [0.31, 3.74, 13.98], [13.8, 7.16, 12.54], [12.84, 9.58, 2.13], [10.9, 3.85, 14.17], [13.57, 5.87, 2.92], [2.16, 7.87, 10.05], [9.74, 5.93, 6.34], [0.92, 10.27, 13.04], [12.71, 0.76, 0.9], [4.47, 3.84, 5.57], [8.78, 9.37, 9.65], [3.27, 7.39, 13.51], [9.8, 2.43, 7.24], [0.76, 12.78, 2.39], [6.87, 5.08, 3.56], [4.44, 2.21, 6.82], [14.14, 1.13, 9.8], [7.89, 2.58, 1.26], [10.13, 7.32, 3.27], [13.43, 12.27, 5.54], [7.49, 8.15, 5.14], [2.94, 2.74, 11.9], [10.75, 2.78, 10.71]], "Sb": [[10.68, 4.55, 8.24], [6.88, 4.62, 5.99], [9.72, 1.05, 9.25], [6.12, 2.72, 2.99], [2.61, 12.08, 0.92], [12.95, 1.28, 12.77], [9.2, 0.27, 13.16], [5.01, 8.13, 1.14], [14.22, 7.22, 7.22], [2.15, 2.3, 0.51], [10.66, 8.76, 7.45], [3.53, 9.13, 11.67], [9.2, 4.59, 1.78], [13.7, 9.14, 11.06], [1.32, 4.88, 4.15], [11.27, 7.85, 1.19], [2.1, 5.41, 10.99], [1.11, 13.33, 7.38], [11.61, 5.79, 4.62], [10.25, 11.33, 10.17], [3.14, 9.81, 7.27], [8.75, 4.03, 11.55], [6.41, 13.32, 10.33], [7.67, 8.69, 12.88], [13.17, 3.1, 1.74], [0.96, 11.09, 4.15], [2.13, 0.78, 10.89], [0.98, 8.25, 0.13], [6.91, 10.19, 8.23], [10.98, 11.7, 0.62]], "Se": [[13.12, 1.34, 5.98], [5.97, 13.82, 1.35], [7.34, 1.67, 10.09], [10.6, 5.54, 12.75], [0.63, 10.01, 7.49], [6.95, 6.61, 14.18], [13.32, 4.72, 6.29], [5.83, 10.19, 14.05], [5.45, 5.54, 11.27], [9.3, 9.55, 0.9], [1.42, 7.66, 4.65], [12.57, 13.95, 4.37], [11.5, 11.09, 3.09], [10.51, 3.51, 3.76], [13.84, 4.73, 10.45], [2.91, 9.84, 2.14], [2.96, 12.16, 5.76], [5.31, 0.57, 5.58], [6.41, 7.15, 6.8], [8.99, 11.61, 5.77], [0.78, 13.76, 12.64], [7.4, 1.45, 4.95], [3.93, 13.76, 2.48], [2.79, 5.84, 2.13], [5.73, 7.89, 10.76], [7.58, 11.49, 3.94], [3.94, 4.18, 0.92], [8.51, 5.48, 9.43], [7.77, 12.61, 7.62], [6.06, 9.66, 4.3], [4.51, 13.66, 12.2], [12.53, 8.29, 5.52], [12.16, 7.39, 9.1], [3.34, 13.92, 8.93], [5.55, 0.93, 13.69], [5.19, 4.55, 9.17], [7.93, 12.4, 12.24], [11.31, 9.77, 12.0], [2.85, 4.59, 8.66], [13.98, 3.09, 8.76], [11.75, 11.07, 8.07]]}}, "density": {"method": "The volume that VASP's r²SCAN+rVV10 gave after the learned potential's quench.", "known_error": "It was about 4% under the measured density in 32 chalcogenide glasses and films.", "g_per_cm3": 4.5}, "thermal_conductivity": {"method": "Calculated by the harmonic theory of Allen and Feldman, in r²SCAN+rVV10 without spin, by our plane-wave PAW DFT code. That relaxed the cell's atoms again at its volume, to 0.003 eV/Å, and found its force constants by perturbation theory, at 300 eV and Γ. They were interpolated to 4×4×4 wavevectors, with the long-ranged forces of the Born charges. A mode's diffusivity sums its couplings to the others by the heat flux, and we gave that sum's delta function a Gaussian's standard deviation of 0.4 meV, which is four spacings of the lower half of the modes. The modes have Bose–Einstein statistics, and the structure is frozen at every temperature. Anharmonicity, the long free paths of sound waves, any electrons' heat and a film's interfaces are left out.", "known_error": "It usually reads low, and it failed its check on changes. For about 35 chalcogenide glasses and films at room temperature, it gave a median of about 0.75 of the measured value, and 0.6 to 1.15 for eight in ten. Most bulk selenides read about 0.7, as did Ge₂Sb₂Te₅, the best-measured film, while one laboratory's films and two Te-rich glasses mostly read high. It followed the changes among bulk Ge–Ga–Se glasses, but among like tellurides it did worse than assuming none. Other temperatures are unchecked, and many such glasses soften or crystallise below 600 K.", "at_300_k_w_per_m_k": 0.167, "along_x_y_and_z_at_300_k_w_per_m_k": [0.171, 0.153, 0.176], "by_temperature_w_per_m_k": {"100 K": 0.148, "150 K": 0.158, "200 K": 0.163, "250 K": 0.165, "300 K": 0.167, "400 K": 0.168, "500 K": 0.169, "600 K": 0.169}}, "run_times": ["r²SCAN+rVV10 relaxation, perturbation theory with a field and Allen–Feldman sums in our DFT code (100 atoms): 733 s on 16 vCPUs (AMD EPYC)."]}